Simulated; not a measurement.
{"formula": "V6PtGa", "space_group": "Pm-3", "property": "plasma frequency and Fermi velocity", "method": {"name": "r²SCAN", "program": "The DFT code and BoltzTraP2 26.3.1", "known_error": "In our tests on 28 metals, its plasma frequencies missed the measured ones by 13% in the median and were mostly too high, most of all in the magnets Fe and FeSn, at 1.7 and 2.6 times the measured."}, "notes": ["BoltzTraP2 interpolated the bands from 892 irreducible k-points. The sums over the Fermi surface are at 300 K, without spin–orbit coupling. The plasma frequency is Drude's, unscreened. All electrons are taken to have one mean free path λ, which isn't calculated. Correlations that make electrons heavier are left out.", "These are the figures of the magnetic order that is given, and can change much with that order."], "caution": "The crystal's structure or ground state is in some doubt; see the notes after the results.", "values": {"plasma_frequency_eV": 2.54, "rms_fermi_velocity_1e5_m_per_s": 1.91, "resistivity_times_mean_free_path_1e-16_ohm_m2": 16.6}, "structure": {"cell": {"a": 4.781}, "sites": [["V", "6f", 0.2484, 0, 0.5], ["Pt", "1a", 0, 0, 0], ["Ga", "1b", 0.5, 0.5, 0.5]], "relaxed_in": "r²SCAN", "starting_structure": "a calculated one from the Open Quantum Materials Database"}, "ground_state": {"method": "r²SCAN", "program": "dft", "energy_above_hull_meV_per_atom": 9, "magnetic_order": "antiferromagnetic", "kind_of_order_is_decided_in_this_method": false}, "notes_on_the_results": {"notes": ["On their own k-mesh, these sums have 0.92 states per eV and atom at the Fermi level.", "The remaining notes are on the crystal's structure and ground state.", "The magnetic order is undecided, since the lowest states are too close to rank with confidence. DFT often gives a metal weak moments that the real one lacks, so this one's may not be real.", "In its magnetic order, a distortion strains the crystal by up to 0.2%, which is averaged out in the structure that is given."]}, "run_times": {"this_property": ["r²SCAN single point with band energies, 6 runs (8 atoms, 864 k-points, spin-polarised): from 27 s (bands at 120 k-points) to 55 s (bands at 446 k-points) on 16 vCPUs (AMD EPYC), summing to 4.2 min.", "BoltzTraP2, band interpolation and Boltzmann transport, 3 runs (8 atoms, 12 bands): from 5 s (342 irreducible k-points) to 11 s (892 irreducible k-points) on 4 vCPUs (AMD EPYC), summing to 22 s.", "Together these used 68 vCPU-minutes."]}}